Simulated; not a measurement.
{"formula": "Zn5Ga2", "space_group": "I4/mmm", "property": "orbital make-up of the electronic states", "method": {"name": "r²SCAN, with Löwdin's projections of the states", "program": "our DFT code", "known_error": "In our tests on 61 crystals, our DFT code and VASP agreed within 0.05 eV on a centre and 1 point on a share nine times in ten, but another choice of orbitals often changes a share by 10 to 60% of itself, and typically moves a centre by 0.1 eV, or by 0.3 for an early metal's d and 0.7 for a metal's p."}, "notes": ["Our DFT code projects the states on free atoms' orbitals, made orthogonal by Löwdin's method, and our own script averages over energy, so counts and shares are approximate.", "A shell's centre is the mean energy of the middle 80% of its filled states, over all its element's atoms, and its marks are the means around their 10% and 90% points. Its count includes its share of the bonds, so a formally empty shell has one too.", "In our tests against measurement (in arXiv:1505.05245 and arXiv:2007.11150), r²SCAN put the d states of Zn and Cd 1.6 to 3.2 eV too high.", "Energies are from the Fermi level, and states are counted down to −17 eV. A shell may have gaps between its marks, so its centre is a mean and needn't be a level. Weight in a distant band can pull a mark far out, and the centre too.", "Densities of states are of both spins, and are converged to about 5%, except beside narrow peaks and in dips. Those at the Fermi level are averaged over about 0.1 eV, so beside a steep edge they take in its tail."], "caution": "Some of these results are doubtful; see the notes after them.", "structure": {"cell": {"a": 2.781, "c": 27.543}, "sites": [["Zn", "2a", 0, 0, 0], ["Zn", "4e", 0, 0, 0.1347], ["Zn", "4e", 0, 0, 0.4323], ["Ga", "4e", 0, 0, 0.2914]], "relaxed_in": "r²SCAN", "starting_structure": "a calculated one from the Alexandria database"}, "values": {"filled_shells": {"Zn 3d": {"electrons_per_atom": 10.0, "centre_eV": -7.96, "lower_mark_eV": -8.6, "upper_mark_eV": -7.4}, "Ga 4s": {"electrons_per_atom": 1.3, "centre_eV": -5.73, "lower_mark_eV": -10.4, "upper_mark_eV": -1.2}, "Ga 4p": {"electrons_per_atom": 2.2, "centre_eV": -4.53, "lower_mark_eV": -9.5, "upper_mark_eV": -0.9}}, "states_at_the_fermi_level_per_eV_per_atom": 0.28, "mean_states_per_eV_per_atom_in_ranges_from_the_fermi_level": {"−1.5 to 0 eV": 0.28, "−0.3 to 0 eV": 0.27, "0 to 0.3 eV": 0.3, "0 to 1.5 eV": 0.3}, "shares_at_the_fermi_level_percent": {"Ga 4p": 27, "Ga 4s": 9, "Zn 3d": 2, "the rest": 62}, "states_at_the_fermi_level_per_eV_per_atom_of_its_element": {"Zn 3d": 0.009, "Ga 4s": 0.088, "Ga 4p": 0.26}}, "ground_state": {"method": "r²SCAN", "program": "our DFT code", "energy_above_hull_meV_per_atom": 64, "magnetic_order": "none"}, "notes_on_the_results": {"notes": ["Within 1.5 eV of the Fermi level the density of states, per eV and atom and averaged over about 0.1 eV, is highest (0.32) at +1.40 eV. Within 1.5 eV of the Fermi level it is lowest (0.26) at −0.70 eV.", "The rest of the states lies in shells that aren't named, such as most elements' outer s, or in no orbital, as between the atoms. At the Fermi level it is so large that the named shells are a poor description. Most metals' empty p shells aren't projected on, so their neighbours' counts and shares take in part of that weight.", "The remaining notes are on the crystal's structure and ground state.", "Learned potentials relaxed some other structures of this formula and put them higher, and DFT didn't calculate them, so one may still be lower."]}, "run_times": {"this_property": ["Our DFT code, r²SCAN single point with density of states (7 atoms, 13×13×13 k-mesh, 24×24×24 k-mesh for the density of states): 34 s on 16 vCPUs (AMD EPYC)."]}}